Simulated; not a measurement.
{"material": "amorphous SiO₂/largely crystalline HfO₂ with an oxide layer of 75% Ta and 25% Nb", "family": "dipole layers between amorphous silica and largely crystalline hafnia", "design": {"dopant": "Ta", "codopant": "Nb", "share": 25}, "added_cations_1e14_per_cm2": {"Nb": 1.81, "Ta": 5.44}, "method": "Learned potentials made this structure. NEP89 quenched the two films, and PET-MAD relaxed them, and then, with every mass set to 25 u, melted the middle of the stack at 5000 K, held it at 3200 K for 4.5 ps, cooled it to 1400 K in 9 ps and then to 100 K, and relaxed it. r²SCAN at 500 eV (PAW, Γ point, dipole correction) then relaxed it for up to 12 steps, towards 0.12 eV/Å. Atoms tagged 0 stayed where the potentials put them, and those tagged 2 moved as one body. The undoped stacks' and crystalline oxides' values were calculated beforehand in the DFT code, with the same PAW files. A threshold shift is the vacuum step of a blank, which is the same stack with a layer of HfO₂, less this stack's.", "check_against_measurements": "This method missed its check: for six elements, differences between mean shifts were 0.32 V off, where 0.25 was allowed and predicting no change gives 0.44. That supports a large change's direction, and not its size. The other quantities are unchecked. No measured shift was compared for Nb.", "limits": "There is no silicon channel, gate metal or fixed charge, and the layer was put at the interface by hand. The potentials have no explicit long-range electrostatics. PET-MAD's energies favour large dipoles more than r²SCAN's do, so it probably exaggerates differences between layers. The slab's free faces can set its gap. The melt's height is fixed by an assumed volume for each oxide, which the added thickness mostly repeats.", "note": "This is one small glass. Its step scatters from glass to glass by 0.6 to 1.2 V, depending on the layer, so only the mean of many is a prediction. A state's shares are as the DFT code divides it among the atoms, and another division would give other shares.", "zero_of_the_shifts": "The blank only adds HfO₂ to HfO₂, which should shift nothing, yet its vacuum step lies 0.26 ± 0.05 V from that of the stack with no layer, for an unknown cause. So the zero of these shifts is unsure by about that much, and those from the blank were mostly more negative than the measured ones. This layer's mean shift is negative from the blank and positive from the stack with no layer, so the calculation doesn't show which way it moves a threshold.", "threshold_shift_of_all_cells_V": {"mean": -0.196, "standard_error": 0.076, "cells": 127, "mean_from_the_stack_with_no_layer": 0.067}, "r2SCAN": {"vacuum_step_hafnia_less_silica_eV": -2.037, "slab_gap_eV": 3.666, "highest_filled_state_shares": {"O": 0.94, "Si": 0.0, "Hf": 0.05, "Ta": 0.0, "Nb": 0.0}, "lowest_empty_state_shares": {"O": 0.32, "Si": 0.0, "Hf": 0.02, "Ta": 0.2, "Nb": 0.46}, "threshold_shift_V": 0.26, "largest_force_left_eV_per_angstrom": 0.086, "dopants": {"Nb": {"effective_coordination_number": 4.68, "oxygen_bond_angstrom": 1.903, "share_of_its_oxygens_on_Si": 0.2, "share_of_its_oxygens_on_Hf": 0.2}, "Ta": {"effective_coordination_number": 5.13, "oxygen_bond_angstrom": 1.949, "share_of_its_oxygens_on_Si": 0.25, "share_of_its_oxygens_on_Hf": 0.57}}, "Si_O_Si_bridges": 43, "oxygens_on_one_Si": 10, "O_O_bonds": 0}, "structure_from_the_learned_potentials": {"cell_angstrom": [10.5, 10.5, 30.0], "elements": "O O Si O Si Si Si O O O O Si O O O O O O O Si O Si O Si O Si Si O O Si O Si O O O O O Si O O Si O Si Si O O Si O O O O Si Si O O O Si O Si O O O O O O O O Si O Si Si O O O O O Hf O O Hf Hf Hf O O Hf O O O O O Hf O O Hf Hf Hf Hf O O O O O Hf O Hf O O O Hf O O O O O O O Hf Hf Hf Hf Hf O Hf Hf O O O O O O Hf O O Hf O O O Hf O O Hf O O O Ta Ta O O O Ta O O O O O Ta O O O O O O O O O Nb Nb Ta Ta O O O", "tags": "1010111001001001011010101001001001000011101110100000010011100111011000101121211111112112222112121211112112212112222211111121211111112111122111111111111111111111111111111111", "positions_angstrom": [[3.523, 1.315, 9.977], [4.858, 1.587, 7.64], [4.801, 6.653, 9.542], [4.294, 5.002, 6.718], [1.469, 0.888, 12.796], [4.122, 0.804, 11.368], [0.072, 8.922, 13.859], [9.667, 4.363, 6.123], [8.791, 8.791, 8.266], [1.177, 9.847, 13.198], [9.619, 6.216, 7.786], [8.195, 3.984, 6.744], [3.745, 5.717, 10.353], [8.882, 0.385, 5.171], [7.023, 5.058, 6.387], [9.215, 2.865, 10.614], [2.601, 3.229, 5.907], [4.43, 9.75, 11.09], [8.777, 1.184, 12.533], [2.325, 1.642, 6.008], [2.479, 5.64, 12.738], [7.65, 1.052, 6.017], [4.441, 8.264, 13.235], [9.894, 7.629, 8.522], [0.882, 5.428, 17.414], [5.708, 5.776, 6.975], [1.197, 8.036, 6.247], [0.772, 5.24, 14.811], [0.794, 8.129, 7.844], [0.125, 5.529, 6.692], [5.519, 7.492, 10.719], [8.999, 10.402, 8.272], [2.305, 1.253, 7.611], [5.21, 5.224, 12.532], [0.942, 1.291, 5.265], [7.701, 0.554, 7.569], [5.988, 5.991, 8.563], [3.509, 1.893, 8.517], [6.732, 9.146, 12.276], [8.31, 7.008, 12.217], [3.71, 5.073, 11.854], [0.524, 9.231, 5.394], [7.899, 8.335, 13.027], [5.266, 8.622, 11.848], [3.033, 0.923, 12.53], [8.339, 3.732, 8.34], [0.984, 5.84, 13.318], [3.242, 3.494, 8.527], [4.696, 9.592, 7.083], [5.389, 7.23, 6.314], [7.774, 2.646, 5.964], [4.857, 0.524, 6.382], [4.173, 8.086, 6.991], [8.528, 5.351, 10.318], [3.883, 7.493, 8.485], [3.593, 0.827, 5.399], [8.17, 3.861, 9.918], [10.33, 8.883, 15.489], [9.377, 6.349, 11.212], [1.544, 5.079, 7.352], [6.196, 0.616, 5.484], [1.173, 1.802, 14.108], [3.804, 3.458, 11.765], [10.046, 7.387, 10.138], [0.556, 6.672, 5.626], [9.179, 0.385, 9.832], [10.467, 5.518, 12.097], [10.387, 0.167, 5.751], [2.803, 8.039, 6.13], [2.924, 4.26, 7.122], [9.542, 1.365, 11.09], [10.269, 0.291, 7.362], [5.072, 2.68, 21.77], [8.615, 1.028, 22.025], [6.194, 4.458, 23.005], [2.622, 7.545, 15.459], [1.92, 6.204, 23.982], [5.18, 6.258, 21.54], [6.659, 3.59, 10.469], [1.302, 6.56, 19.415], [5.028, 6.292, 19.344], [5.326, 2.495, 19.482], [7.381, 6.081, 20.282], [9.682, 9.585, 19.098], [9.605, 0.955, 23.759], [8.416, 0.986, 17.952], [8.219, 8.592, 17.357], [6.193, 0.957, 23.012], [8.391, 2.705, 24.106], [3.249, 7.956, 23.943], [7.082, 6.21, 22.387], [9.229, 6.289, 16.14], [1.263, 8.167, 20.491], [1.92, 9.701, 23.985], [4.086, 7.955, 22.118], [7.083, 2.706, 22.387], [1.194, 2.782, 20.504], [8.389, 6.199, 24.102], [7.516, 9.918, 20.387], [6.227, 8.08, 19.01], [7.504, 8.101, 14.548], [4.742, 0.055, 15.152], [9.606, 4.456, 23.747], [5.398, 3.207, 17.527], [7.163, 7.165, 16.212], [3.245, 0.953, 23.933], [0.168, 2.697, 23.043], [1.067, 7.983, 17.876], [7.083, 9.707, 22.39], [8.567, 4.428, 21.954], [2.788, 6.164, 22.13], [8.388, 9.701, 24.112], [0.167, 6.203, 23.046], [0.167, 9.701, 23.055], [6.192, 7.957, 23.014], [0.88, 4.45, 24.819], [4.227, 4.518, 22.145], [4.236, 0.844, 22.196], [4.848, 9.671, 19.282], [9.059, 4.788, 19.897], [2.453, 4.064, 17.435], [8.512, 7.959, 21.889], [9.605, 7.956, 23.755], [8.193, 8.079, 19.622], [3.247, 4.457, 23.931], [9.668, 6.646, 19.321], [5.997, 5.845, 17.568], [2.831, 9.731, 22.179], [0.662, 0.815, 20.317], [3.085, 5.737, 18.681], [0.787, 7.129, 16.092], [5.206, 9.642, 21.464], [0.879, 0.956, 24.829], [8.969, 0.932, 19.96], [3.157, 2.056, 16.483], [3.927, 7.888, 20.034], [4.183, 0.985, 20.146], [1.919, 2.702, 23.98], [0.878, 7.95, 24.827], [7.038, 1.263, 15.426], [1.35, 9.663, 19.226], [5.545, 0.722, 17.973], [7.154, 2.362, 20.287], [2.579, 2.791, 22.039], [9.836, 4.457, 16.417], [5.387, 4.592, 16.103], [7.19, 3.134, 13.334], [9.244, 9.227, 13.037], [9.618, 0.795, 15.459], [5.796, 3.39, 12.124], [8.783, 4.242, 17.911], [0.774, 3.051, 16.679], [9.709, 2.818, 19.965], [5.468, 1.512, 11.889], [2.498, 2.959, 19.08], [1.532, 1.205, 15.919], [9.091, 3.439, 15.019], [5.201, 3.016, 15.009], [6.63, 5.541, 15.117], [0.634, 7.407, 13.698], [3.136, 9.781, 18.401], [4.821, 4.357, 20.013], [0.616, 1.267, 11.476], [3.603, 5.007, 16.057], [0.652, 0.294, 17.46], [3.957, 8.752, 15.023], [8.362, 1.882, 14.275], [5.23, 1.48, 16.195], [9.329, 10.173, 17.064], [5.264, 8.081, 16.106], [0.63, 4.808, 20.343], [2.394, 10.161, 15.497]]}, "structure_after_r2SCAN": {"cell_angstrom": [10.5, 10.5, 30.0], "elements": "O O Si O Si Si Si O O O O Si O O O O O O O Si O Si O Si O Si Si O O Si O Si O O O O O Si O O Si O Si Si O O Si O O O O Si Si O O O Si O Si O O O O O O O O Si O Si Si O O O O O Hf O O Hf Hf Hf O O Hf O O O O O Hf O O Hf Hf Hf Hf O O O O O Hf O Hf O O O Hf O O O O O O O Hf Hf Hf Hf Hf O Hf Hf O O O O O O Hf O O Hf O O O Hf O O Hf O O O Ta Ta O O O Ta O O O O O Ta O O O O O O O O O Nb Nb Ta Ta O O O", "tags": "1010111001001001011010101001001001000011101110100000010011100111011000101121211111112112222112121211112112212112222211111121211111112111122111111111111111111111111111111111", "positions_angstrom": [[3.657, 1.364, 9.98], [4.858, 1.587, 7.64], [4.82, 6.639, 9.513], [4.294, 5.002, 6.718], [1.715, 0.981, 12.539], [4.381, 0.824, 11.291], [0.289, 8.982, 13.604], [9.667, 4.363, 6.123], [8.791, 8.791, 8.266], [1.305, 9.976, 12.94], [9.619, 6.216, 7.786], [8.195, 3.984, 6.744], [3.846, 5.628, 10.306], [8.882, 0.385, 5.171], [7.023, 5.058, 6.387], [9.35, 2.893, 10.531], [2.601, 3.229, 5.907], [4.726, 9.806, 10.899], [9.203, 1.141, 12.436], [2.325, 1.642, 6.008], [2.666, 5.646, 12.649], [7.65, 1.052, 6.017], [4.656, 8.354, 13.112], [9.894, 7.629, 8.522], [1.261, 5.549, 17.198], [5.708, 5.776, 6.975], [1.197, 8.036, 6.247], [0.987, 5.344, 14.666], [0.794, 8.129, 7.844], [0.125, 5.529, 6.692], [5.583, 7.446, 10.672], [8.999, 10.402, 8.272], [2.305, 1.253, 7.611], [5.363, 5.219, 12.506], [0.942, 1.291, 5.265], [7.701, 0.554, 7.569], [5.988, 5.991, 8.563], [3.509, 1.893, 8.517], [6.958, 9.114, 12.089], [8.426, 6.907, 12.317], [3.881, 5.01, 11.806], [0.524, 9.231, 5.394], [8.078, 8.35, 12.942], [5.466, 8.654, 11.711], [3.291, 0.837, 12.451], [8.339, 3.732, 8.34], [1.175, 5.902, 13.156], [3.242, 3.494, 8.527], [4.696, 9.592, 7.083], [5.389, 7.23, 6.314], [7.774, 2.646, 5.964], [4.857, 0.524, 6.382], [4.173, 8.086, 6.991], [8.575, 5.348, 10.318], [3.883, 7.493, 8.485], [3.593, 0.827, 5.399], [8.213, 3.857, 9.922], [10.591, 8.999, 15.242], [9.441, 6.33, 11.201], [1.544, 5.079, 7.352], [6.196, 0.616, 5.484], [1.445, 1.966, 13.809], [3.974, 3.4, 11.815], [10.048, 7.412, 10.139], [0.556, 6.672, 5.626], [9.285, 0.386, 9.801], [10.622, 5.528, 11.996], [10.387, 0.167, 5.751], [2.803, 8.039, 6.13], [2.924, 4.26, 7.122], [9.803, 1.416, 10.939], [10.269, 0.291, 7.362], [5.537, 2.767, 21.438], [9.051, 1.107, 21.702], [6.646, 4.544, 22.673], [2.888, 7.619, 15.262], [2.372, 6.291, 23.65], [5.625, 6.335, 21.217], [6.738, 3.571, 10.527], [1.762, 6.666, 19.145], [5.435, 6.356, 19.022], [5.788, 2.589, 19.097], [7.84, 6.188, 19.98], [10.138, 9.71, 18.85], [10.057, 1.042, 23.428], [8.817, 1.097, 17.685], [8.68, 8.708, 17.157], [6.645, 1.044, 22.68], [8.843, 2.792, 23.775], [3.701, 8.042, 23.612], [7.534, 6.297, 22.055], [9.5, 6.413, 16.005], [1.763, 8.273, 20.229], [2.372, 9.788, 23.654], [4.539, 8.045, 21.792], [7.535, 2.793, 22.056], [1.67, 2.885, 20.178], [8.841, 6.286, 23.77], [7.927, 10.004, 20.046], [6.69, 8.104, 18.571], [7.732, 8.385, 14.494], [5.041, 0.176, 14.827], [10.059, 4.542, 23.415], [5.822, 3.305, 17.103], [7.403, 7.38, 16.13], [3.697, 1.04, 23.601], [0.62, 2.784, 22.712], [1.456, 8.122, 17.631], [7.535, 9.794, 22.058], [9.006, 4.511, 21.646], [3.235, 6.249, 21.797], [8.84, 9.788, 23.781], [0.619, 6.29, 22.714], [0.619, 9.788, 22.723], [6.644, 8.044, 22.682], [1.332, 4.537, 24.488], [4.687, 4.59, 21.825], [4.696, 0.936, 21.86], [5.305, 9.744, 18.921], [9.539, 4.903, 19.639], [2.848, 4.185, 17.103], [8.966, 8.065, 21.576], [10.057, 8.042, 23.424], [8.65, 8.181, 19.305], [3.699, 4.544, 23.6], [10.146, 6.772, 19.1], [6.323, 5.87, 17.244], [3.286, 9.824, 21.853], [1.131, 0.927, 20.045], [3.518, 5.832, 18.358], [1.044, 7.258, 15.888], [5.654, 9.722, 21.132], [1.332, 1.042, 24.497], [9.414, 1.064, 19.655], [3.529, 2.207, 16.096], [4.404, 7.981, 19.704], [4.693, 1.071, 19.799], [2.371, 2.789, 23.648], [1.33, 8.037, 24.495], [7.388, 1.308, 15.116], [1.793, 9.771, 18.969], [5.928, 0.82, 17.577], [7.6, 2.451, 19.955], [3.054, 2.869, 21.711], [10.159, 4.597, 16.232], [5.774, 4.72, 15.688], [7.71, 3.211, 13.063], [9.456, 9.161, 12.773], [10.092, 0.97, 15.267], [5.978, 3.371, 12.261], [9.127, 4.35, 17.745], [1.149, 3.181, 16.424], [10.181, 2.924, 19.686], [5.706, 1.508, 11.902], [2.956, 3.06, 18.735], [1.834, 1.366, 15.612], [9.315, 3.566, 14.952], [5.609, 3.132, 14.514], [6.94, 5.845, 14.825], [0.919, 7.49, 13.495], [3.573, 9.873, 18.112], [5.269, 4.426, 19.67], [0.916, 1.392, 11.188], [3.99, 5.103, 15.696], [1.083, 0.431, 17.22], [4.185, 8.872, 14.876], [8.745, 1.986, 14.07], [5.563, 1.583, 15.832], [9.779, 10.29, 16.824], [5.492, 8.291, 16.034], [1.118, 4.903, 20.067], [2.678, 10.286, 15.206]]}, "run_times": ["melt and quench of 2 cells with the learned potential PET-MAD, 64 runs (172 atoms): 3,466 to 6,627 s each on 4 vCPUs (AMD EPYC, Intel Xeon).", "r²SCAN relaxation, 128 runs (172 atoms): 137 to 808 s each on 16 vCPUs (AMD EPYC, Intel Xeon).", "HSE06 single point, 4 runs (172 atoms): 474 to 618 s each on 16 vCPUs (AMD EPYC)."]}